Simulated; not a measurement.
{"formula": "V12NiSi3", "space_group": "Pmmm", "property": "orbital make-up of the electronic states", "method": {"name": "r²SCAN, with Löwdin's projections of the states", "program": "our DFT code", "known_error": "In our tests on 61 crystals, our DFT code and VASP agreed within 0.05 eV on a centre and 1 point on a share nine times in ten, but another choice of orbitals often changes a share by 10 to 60% of itself, and typically moves a centre by 0.1 eV, or by 0.3 for an early metal's d and 0.7 for a metal's p."}, "notes": ["Our DFT code projects the states on free atoms' orbitals, made orthogonal by Löwdin's method, and our own script averages over energy, so counts and shares are approximate.", "A shell's centre is the mean energy of the middle 80% of its filled states, over all its element's atoms, and its marks are the means around their 10% and 90% points. Its count includes its share of the bonds, so a formally empty shell has one too.", "Energies are from the Fermi level, and states are counted down to −12 eV, or −17 for V 3d and Si 3p. A shell may have gaps between its marks, so its centre is a mean and needn't be a level. Weight in a distant band can pull a mark far out, and the centre too.", "Densities of states are of both spins, and are converged to about 5%, except beside narrow peaks and in dips. Those at the Fermi level are averaged over about 0.1 eV, so beside a steep edge they take in its tail.", "The rest of the states lies in shells that aren't named, such as most elements' outer s, or in no orbital, as between the atoms. Most metals' empty p shells aren't projected on, so their neighbours' counts and shares take in part of that weight."], "caution": "The crystal's structure or ground state is in some doubt; see the notes after the results.", "values": {"filled_shells": {"V 3d": {"electrons_per_atom": 4.0, "centre_eV": -1.69, "lower_mark_eV": -3.9, "upper_mark_eV": -0.3}, "Ni 3d": {"electrons_per_atom": 8.7, "centre_eV": -2.83, "lower_mark_eV": -3.6, "upper_mark_eV": -1.4}, "Si 3p": {"electrons_per_atom": 3.2, "centre_eV": -3.67, "lower_mark_eV": -5.3, "upper_mark_eV": -1.6}}, "states_at_the_fermi_level_per_eV_per_atom": 1.05, "mean_states_per_eV_per_atom_in_ranges_from_the_fermi_level": {"−1.5 to 0 eV": 1.11, "−0.3 to 0 eV": 1.18, "0 to 0.3 eV": 1.2, "0 to 1.5 eV": 0.75}, "shares_at_the_fermi_level_percent": {"V 3d": 83, "Ni 3d": 3, "Si 3p": 3, "the rest": 11}, "states_at_the_fermi_level_per_eV_per_atom_of_its_element": {"V 3d": 1.16, "Ni 3d": 0.53, "Si 3p": 0.17}}, "structure": {"cell": {"a": 4.65, "b": 4.676, "c": 9.344}, "sites": [["V", "2m", 0, 0.2527, 0], ["V", "2n", 0, 0.2453, 0.5], ["V", "2s", 0.5, 0, 0.1175], ["V", "2s", 0.5, 0, 0.3695], ["V", "4x", 0.2483, 0.5, 0.2496], ["Ni", "1f", 0.5, 0.5, 0], ["Si", "1h", 0.5, 0.5, 0.5], ["Si", "2q", 0, 0, 0.2507]], "relaxed_in": "r²SCAN", "starting_structure": "a calculated one from the Alexandria database"}, "ground_state": {"method": "r²SCAN", "program": "our DFT code", "energy_above_hull_meV_per_atom": 8, "magnetic_order": "antiferromagnetic", "kind_of_order_is_decided_in_this_method": false}, "notes_on_the_results": {"notes": ["Within 1.5 eV of the Fermi level the density of states, per eV and atom and averaged over about 0.1 eV, is highest (1.33) at the lower end of that range. Within 1.5 eV of the Fermi level it is lowest (0.44) at +0.60 eV.", "The remaining notes are on the crystal's structure and ground state.", "The magnetic order is undecided, since the lowest states are too close to rank with confidence. DFT often gives a metal weak moments that the real one lacks, so this one's may not be real."]}, "run_times": {"this_property": ["Our DFT code, r²SCAN single point with density of states (32 atoms, 192 k-points, 784-point k-mesh for the density of states, spin-polarised): 4.6 min on 16 vCPUs (AMD EPYC)."]}}